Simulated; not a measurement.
{"material": "Pmmn CuTe(001) on Fd-3m LaMg₂(111)", "family": "joints between two conductors", "design": {"substrate": "LaMg2", "film": "CuTe", "fit": 1}, "method": "One abrupt interface between two stoichiometric slabs in vacuum, at 0 K, with the film strained to the substrate. Indices are on the axes of each space group's standard setting. Each crystal was relaxed beforehand in r²SCAN+rVV10 in VASP. The learned potential PET-MAD ranked its faces and endings, and with D3 chose the arrangement, and but for magnetic metals and some other magnets set the film's thinning and inner displacements and each slab's far face, which DFT holds as they are. r²SCAN+rVV10 in our DFT code (PAW, 480 eV, dipole correction) relaxed up to 6 Å on each side of the interface, and the same atoms of each slab alone, for up to three pairs of endings. The values are those of the pair with the highest work of separation less the cost of its two cuts, which is the potential's less what the bare slabs gain in DFT.", "check_against_measurements": {"summary": "The works were compared with published values for 30 pairs. The 6 pairs of solid elements, whose values rest on estimated surface energies, were 0.27 J/m² off (root mean square), but the 24 of a metal on a carbide, nitride or boride, mostly measured as liquid drops and then raised by 28% (the median by which the solid metals' calculated surface energies exceed their liquids' measured surface tensions), were 1.3 J/m² too high on average, and their differences hardly beat predicting none (1.15 against 1.26 J/m²). The work functions of 41 faces, nearly all of elements, were 0.31 eV off, and 0.11 eV too low on average. Works between other compounds, and the distance, are unchecked. About a fifth of the library was added after this comparison: most of its magnets, ordered alloys and semimetals, every crystal of over 24 atoms, and those with Pr, Nd or a noble gas.", "properties": {"work of separation": {"bar": "missed, with an error in a change of 1.18 J/m², against a bar of 0.45 and 1.44 for predicting no change", "least_change_taken_as_resolved": "1.45 J/m²"}, "contact potential": {"bar": "missed, with an error in a change of 0.41 eV, against a bar of 0.30 and 0.82 for predicting no change", "least_change_taken_as_resolved": "0.45 eV"}}}, "warnings": ["Nothing tests how far the two crystals would react in time, or whether this interface could be grown. Other faces, endings or oxygen contents can give very different values."], "caution": "Some of these results are doubtful; see the notes after them.", "substrate": {"formula": "LaMg2", "space_group": "Fd-3m", "lattice_lengths_A": [8.759, 8.759, 8.759], "face": "(111)", "cells_in_the_ending": 1, "outer_planes_before_relaxing": "La, Mg at 0.6 Å, La at 1.3 Å", "on_the_relaxed_bare_face": "each element's outermost atom lies at a depth of 0.0 Å for La and 0.4 Å for Mg", "bare_work_function_eV": 3.12}, "film": {"formula": "CuTe", "space_group": "Pmmn", "lattice_lengths_A": [3.195, 3.984, 7.101], "face": "(001)", "cells_in_the_ending": 1, "outer_planes_before_relaxing": "Te, Cu at 1.7 Å, Cu at 2.2 Å", "on_the_relaxed_bare_face": "each element's outermost atom lies at a depth of 0.0 Å for Te and 1.6 Å for Cu", "note": "The lattice lengths are the unstrained crystal's, and the bare levels the strained film's.", "bare_work_function_eV": 4.57}, "fit": "8 cells of CuTe(001) on 3 of LaMg₂(111), with [100] along [10-1], in 99.7 Å² and 118 atoms; the film is strained by +1.0% and −3.1% in the plane and +1.0% along its normal", "values": {"work_of_separation_J_per_m2": 1.66, "shortest_distance_across_A": 2.71, "contact_potential_eV": 1.45}, "standard_errors": {}, "definitions": {"work_of_separation_J_per_m2": "The energy to part the interface into two relaxed slabs, with the film still strained.", "shortest_distance_across_A": "The shortest distance between an atom of the substrate and one of the film.", "contact_potential_eV": "The film's work function less the substrate's, on the bare faces that join."}, "search": ["the learned potential PET-MAD, with D3's dispersion, relaxed 32 placings of 2 pairs of endings, and has a work of separation of 1.71 J/m² for this one", "LaMg₂ ends, before relaxing and in one cell of its face, in La, Mg at 0.6 Å, La at 1.3 Å", "CuTe ends, before relaxing and in one cell of its face, in Te, Cu at 1.7 Å, Cu at 2.2 Å"], "other_endings": ["in the same DFT with LaMg₂ ending in Mg₃, La at 1.9 Å, Mg at 2.5 Å, which ranks 0.61 J/m² behind: contact potential +0.73 eV and work of separation 1.03 J/m², with a bare work function of 3.85 eV for LaMg₂ and Te–Mg nearest across (its joined cell's furthest atom, of Te, moved 1.60 Å; less sure, for a rearranged joined cell and the start of a reaction or of mixing)"], "bonding": "shortest distance across 2.71 Å (Te–Mg, the film's atom first); contacts within 1.17 times their covalent radii and 0.7 Å of both atoms' shortest: Te–Mg 5.0 per nm² at 2.71–3.16 Å, Te–La 18.1 per nm² at 3.07–3.72 Å, Cu–La 4.0 per nm² at 3.55–3.75 Å", "structure": {"cell_A": [[6.193, 0.0, 0.0], [-3.097, 16.091, 0.0], [0.0, 0.0, 40.32]], "symbols": "Mg Mg Mg La Mg La Mg Mg Mg La Mg La Mg Mg Mg La Mg La Mg Mg Mg La Mg La Mg Mg Mg La Mg La Mg Mg Mg La Mg La Mg Mg Mg La Mg La Mg Mg Mg La Mg La Mg Mg Mg La Mg La Te Cu Cu Te Te Cu Cu Te Te Cu Cu Te Te Cu Cu Te Te Cu Cu Te Te Cu Cu Te Te Cu Cu Te Te Cu Cu Te Te Cu Cu Te Te Cu Cu Te Te Cu Cu Te Te Cu Cu Te Te Cu Cu Te Te Cu Cu Te Te Cu Cu Te Te Cu Cu Te", "substrate_atoms": 54, "positions_from_the_learned_potential_A": [[1.53, 2.68, 7.21], [4.64, 2.68, 7.21], [-0.01, 16.08, 7.22], [3.08, 16.09, 9.0], [-0.01, 3.57, 9.66], [3.09, 1.79, 10.21], [4.65, 4.47, 12.13], [1.55, 4.47, 12.13], [0.0, 1.79, 12.13], [3.1, 1.79, 14.03], [0.0, 0.0, 14.66], [0.0, 3.65, 15.29], [4.67, 0.86, 17.08], [1.54, 0.86, 17.08], [3.11, 3.57, 17.18], [0.02, 3.4, 19.08], [3.12, 1.55, 19.45], [-3.08, 16.07, 20.32], [4.63, 8.04, 7.21], [1.54, 8.04, 7.21], [-0.01, 5.35, 7.22], [3.08, 5.36, 9.0], [3.09, 8.93, 9.66], [-0.01, 7.15, 10.21], [1.55, 9.83, 12.13], [-1.55, 9.83, 12.13], [3.1, 7.15, 12.13], [0.0, 7.15, 14.03], [3.1, 5.36, 14.66], [3.1, 8.92, 15.27], [1.57, 6.28, 17.29], [4.65, 6.28, 17.29], [0.01, 8.98, 17.15], [3.1, 9.1, 19.21], [-0.03, 7.66, 19.73], [3.16, 4.89, 20.52], [1.53, 13.41, 7.21], [-1.56, 13.41, 7.21], [3.09, 10.72, 7.22], [-0.01, 10.72, 9.0], [-0.01, 14.3, 9.66], [3.09, 12.52, 10.21], [-1.55, 15.2, 12.13], [1.55, 15.2, 12.13], [0.0, 12.52, 12.13], [3.1, 12.52, 14.03], [-0.0, 10.73, 14.66], [-0.0, 14.3, 15.21], [-1.57, 11.62, 17.08], [1.55, 11.63, 17.09], [3.09, 14.3, 17.09], [-0.02, 14.27, 18.9], [3.1, 12.56, 19.46], [-0.02, 11.37, 20.29], [3.06, 11.95, 33.11], [3.06, 9.94, 31.47], [-1.58, 11.96, 30.87], [-1.59, 9.95, 29.24], [3.1, 12.11, 25.72], [2.96, 9.9, 24.46], [-1.35, 11.73, 23.68], [-1.62, 9.53, 22.19], [3.06, 7.93, 33.11], [3.06, 5.92, 31.47], [4.62, 7.94, 30.87], [4.6, 5.93, 29.24], [3.1, 8.19, 26.39], [1.92, 5.95, 25.66], [-1.45, 8.04, 24.24], [3.3, 6.14, 23.27], [3.06, 3.91, 33.11], [3.06, 1.9, 31.47], [4.62, 3.92, 30.87], [4.6, 1.9, 29.24], [3.02, 3.73, 26.36], [2.72, 1.92, 24.54], [4.3, 3.83, 24.0], [4.65, 2.18, 21.97], [-0.04, 15.98, 33.11], [-0.03, 13.97, 31.47], [1.52, 15.98, 30.87], [1.51, 13.97, 29.24], [-0.03, 15.89, 25.85], [0.15, 13.95, 24.16], [4.43, 0.08, 23.59], [1.54, 13.75, 21.78], [-0.04, 11.95, 33.11], [-0.03, 9.94, 31.47], [1.52, 11.96, 30.87], [1.51, 9.95, 29.24], [-0.01, 12.06, 25.93], [0.22, 9.87, 24.73], [1.43, 11.78, 23.62], [1.56, 9.44, 22.14], [-0.04, 7.93, 33.11], [-0.03, 5.92, 31.47], [1.52, 7.94, 30.87], [1.51, 5.93, 29.24], [-0.03, 7.81, 26.32], [-0.26, 5.82, 24.17], [1.39, 7.79, 24.11], [0.1, 5.59, 21.45], [-0.04, 3.91, 33.11], [-0.03, 1.9, 31.47], [1.52, 3.92, 30.87], [1.51, 1.9, 29.24], [-0.13, 3.94, 25.95], [0.06, 2.04, 24.22], [1.69, 4.11, 23.92], [1.59, 2.19, 21.95], [3.06, 15.98, 33.11], [3.06, 13.97, 31.47], [-1.58, 15.98, 30.87], [-1.59, 13.97, 29.24], [3.07, 16.03, 25.67], [2.9, 14.05, 24.05], [-1.44, 15.95, 23.55], [-1.52, 13.8, 21.92]], "relaxed_positions_A": [[1.53, 2.68, 7.21], [4.64, 2.68, 7.21], [-0.01, 16.08, 7.22], [3.08, 16.09, 9.0], [-0.01, 3.57, 9.66], [3.09, 1.79, 10.21], [4.65, 4.47, 12.13], [1.55, 4.47, 12.13], [0.0, 1.79, 12.13], [3.1, 1.79, 14.03], [0.0, 0.0, 14.66], [-0.01, 3.63, 15.27], [4.66, 0.88, 17.16], [1.53, 0.88, 17.16], [3.09, 3.6, 17.21], [-0.0, 3.47, 19.1], [3.1, 1.7, 19.57], [-3.08, 16.1, 20.41], [4.63, 8.04, 7.21], [1.54, 8.04, 7.21], [-0.01, 5.35, 7.22], [3.08, 5.36, 9.0], [3.09, 8.93, 9.66], [-0.01, 7.15, 10.21], [1.55, 9.83, 12.13], [-1.55, 9.83, 12.13], [3.1, 7.15, 12.13], [0.0, 7.15, 14.03], [3.1, 5.36, 14.66], [3.09, 8.95, 15.24], [1.56, 6.31, 17.24], [4.64, 6.31, 17.23], [0.0, 9.02, 17.2], [3.09, 9.08, 19.22], [-0.01, 7.5, 19.68], [3.17, 5.3, 20.34], [1.53, 13.41, 7.21], [-1.56, 13.41, 7.21], [3.09, 10.72, 7.22], [-0.01, 10.72, 9.0], [-0.01, 14.3, 9.66], [3.09, 12.52, 10.21], [-1.55, 15.2, 12.13], [1.55, 15.2, 12.13], [0.0, 12.52, 12.13], [3.1, 12.52, 14.03], [0.0, 10.73, 14.66], [-0.01, 14.31, 15.21], [-1.56, 11.63, 17.12], [1.54, 11.63, 17.13], [3.09, 14.33, 17.14], [-0.02, 14.31, 18.94], [3.1, 12.55, 19.52], [-0.01, 11.28, 20.36], [3.07, 11.84, 33.35], [3.07, 9.83, 31.71], [-1.57, 11.84, 31.11], [-1.58, 9.83, 29.48], [3.12, 12.01, 25.67], [2.94, 9.78, 24.47], [-1.28, 11.58, 23.68], [-1.61, 9.4, 22.19], [3.07, 7.81, 33.35], [3.07, 5.8, 31.71], [4.62, 7.82, 31.11], [4.61, 5.81, 29.48], [3.1, 8.13, 26.45], [1.98, 5.86, 25.8], [-1.44, 7.94, 24.27], [3.3, 5.95, 23.37], [3.07, 3.79, 33.35], [3.07, 1.78, 31.71], [4.62, 3.8, 31.11], [4.61, 1.79, 29.48], [3.06, 3.62, 26.58], [2.78, 1.82, 24.75], [4.33, 3.73, 24.24], [4.64, 2.13, 22.17], [-0.03, 15.86, 33.35], [-0.03, 13.85, 31.71], [1.53, 15.87, 31.11], [1.51, 13.86, 29.48], [-0.03, 15.73, 25.95], [0.15, 13.87, 24.18], [4.49, 0.04, 23.74], [1.54, 13.72, 21.83], [-0.03, 11.84, 33.35], [-0.03, 9.83, 31.71], [1.53, 11.84, 31.11], [1.51, 9.83, 29.48], [-0.03, 11.98, 25.97], [0.3, 9.72, 24.98], [1.32, 11.65, 23.63], [1.55, 9.33, 22.17], [-0.03, 7.81, 33.35], [-0.03, 5.8, 31.71], [1.53, 7.82, 31.11], [1.51, 5.81, 29.48], [-0.07, 7.61, 26.36], [-0.22, 5.72, 24.25], [1.4, 7.67, 24.15], [0.1, 5.54, 21.55], [-0.03, 3.79, 33.35], [-0.03, 1.78, 31.71], [1.53, 3.8, 31.11], [1.51, 1.79, 29.48], [-0.11, 3.92, 26.13], [0.09, 1.96, 24.47], [1.71, 3.97, 24.14], [1.59, 2.12, 22.17], [3.07, 15.86, 33.35], [3.07, 13.85, 31.71], [-1.57, 15.87, 31.11], [-1.58, 13.86, 29.48], [3.07, 15.91, 25.84], [2.85, 14.03, 24.13], [-1.48, 15.92, 23.67], [-1.54, 13.78, 21.98]], "largest_force_eV_per_A": 0.022}, "notes_on_the_results": {"warnings": ["The joined cell has rearranged, moving an atom of Te in CuTe by 1.7 Å, and another search could end elsewhere.", "The crystals have begun to react or mix, and the values include that. These atoms have lost at least half of their shortest bonds to their own crystal, and are bonded to the other: 1 Te of CuTe (from Cu to Mg).", "In the joined cell, through much of the slab of CuTe, some distances between neighbours have changed by about 0.4 Å beyond any strain, so it may no longer have the structure that is named."]}, "run_times": ["structure search with the learned potential PET-MAD and D3 (118 atoms): 103 s on 16 vCPUs (Intel Xeon).", "r²SCAN+rVV10 relaxation of a slab in our DFT code, 5 runs (54 to 118 atoms): 113 to 1,712 s each on 16 vCPUs (Intel Xeon).", "r²SCAN+rVV10 single point of a slab in our DFT code, 5 runs (54 to 118 atoms): 101 to 511 s each on 16 vCPUs (Intel Xeon)."]}